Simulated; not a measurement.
{"subject": "ZnTe with Na on 6.25% of the Zn sites (1.1×10²¹ cm⁻³)", "series": ["Dopants on 6.25% of the Zn sites of ZnTe (1.1×10²¹ cm⁻³)", "Na on Zn in ZnTe"], "host": {"name": "ZnTe", "space_group": "F-43m", "conventional_vectors_ang": {"a": [6.081, 0.0, 0.0], "b": [0.0, 6.081, 0.0], "c": [0.0, 0.0, 6.081]}, "about": "Its lattice was relaxed beforehand in our DFT code, with r²SCAN+rVV10.", "conduction_edge_at": "Γ", "valence_edge_at": "Γ"}, "cell": {"about": "One neutral dopant in a periodic cell with the undoped lattice, so the dopants form an ordered array, all of them substitutional, with no pairs, clusters or compensating defects. It doesn't show whether so much can be dissolved, or how much of it would be active in a real sample. In particular, one neutral dopant can't form a negative DX centre by taking another's electron.", "formula": "Zn15Te16Na", "nearest_dopants_apart_ang": 10.5, "vectors_ang": [[-6.081, 6.081, 6.081], [6.081, -6.081, 6.081], [6.081, 6.081, -6.081]]}, "structure": {"method": "r²SCAN in VASP 6.6.1 (our patched build), on a k-mesh of 3×3×3, through Γ, with our own optimiser. PBEsol first relaxed 6 starts with no symmetry in a cell of 64 atoms: the dopant on its site, with its neighbours moved out or in, with a bond broken in either of two ways, and shaken. r²SCAN then relaxed the lowest few there, each with the symmetry that it nearly had, and the best once more with no symmetry and a bond stretched. The lowest, and up to three others that might be lower at this concentration, were then relaxed in this cell. A form with less symmetry is taken only if it's lower by about 0.03 eV. In r²SCAN, a dopant whose valence differs from the replaced atom's began with a moment, and unless one is given lost it, or was lower without it. A hybrid's own relaxation, which wasn't run, might trap a carrier that this leaves free.", "site": "Zn site, beside 4 Te", "point_group": "-43m", "keeps_the_site's_symmetry": true, "dopant's_move_ang": 0.0, "bonds_ang": ["Te 2.843", "Te 2.843", "Te 2.843", "Te 2.843"], "the_replaced_atom's_bonds_ang": ["Te 2.633", "Te 2.633", "Te 2.633", "Te 2.633"], "atoms_near_the_dopant_ang": ["Na 0.000 0.000 0.000", "Te 1.641 -1.641 -1.641", "Te -1.641 1.641 -1.641", "Te -1.641 -1.641 1.641", "Te 1.641 1.641 1.641"]}, "lattice_strain": {"method": "r²SCAN in VASP 6.6.1 (our patched build): the doped cell's stress, less the undoped cell's and corrected for the plane waves' cutoff and the forces left on its atoms, over the host's stiffness. This is the strain that would free the cell, to first order, averaged over the dopant's orientations. It includes the free carriers' own effect. The bands below are at the undoped lattice, and the gap's further change is the undoped host's under this strain, in r²SCAN.", "known_error": "Against measured lattices, for 17 dopants in Si, Ge, diamond, GaAs, GaSb and two oxides, the median error in the strain over the dopants' density was 0.25 Å³, or 9%, with every sign right, which passed our check. In those oxides, Nb's in SrTiO₃ was 1% too large, and Sn's in In₂O₃ 37% too small. It has no layered host.", "mean_linear_strain_percent": 0.544, "linear_strain_over_the_dopants'_density_ang3": 4.9, "gap's_further_change_eV": -0.084}, "bands": {"method": "Each method is a self-consistent run in VASP 6.6.1 (our patched build) on the structure above, with a Gaussian smearing of 0.08 eV and no spin–orbit coupling. Our own script unfolds its orbitals by projecting them on the host's Bloch states. A doped cell's band edge is where most of the weight of the host's edge state has gone, so the dopant's own states may lie in the gap beyond it. Where the dopant splits degenerate states, an edge or valley is the mean of those that fold onto one k-point of the cell. Changes are from the same cell with no dopant, and an edge's own shift is against the mean potential at the cores of the host's atoms beyond the dopant's neighbours. A share on an atom is that of the weight within all the atoms' spheres. Carriers count as free where over half of their orbital (or 35%, if that gives a whole number of them) lies on the host's few states nearest the edge, or nearly all on its nearest dozen, and the edge itself holds some. Two filled orbitals that share one such state evenly count as one. The plane waves reach 430 eV, with the PAW files Na_pv, Te_GW and Zn_GW. The undoped host's Fermi surface for that many carriers comes from fine k-meshes of its primitive cell, in the same method, at 0 K, and gives the rigid bands' values. The unfolded band's shift and slope at 4 pairs of k-points then give the values with the dopant, and those with the same carriers in a uniform background in its place. Those points lie away from the array's Bragg planes, on HSE06's surface for the nearest of 0.5, 1, 2 or 3 carriers in the cell. An ordered array also slows an orbital just by mixing in the host's states that it folds nearby, as a random alloy wouldn't. So the slope is divided by that which the same mixture of up to 14 of the nearest would have in the rigid bands. The Fermi level and the edges keep the array's repulsion between those states, except among nearly level ones, whose mean is taken. The optical mass is ne²/ε₀ωp², with ωp unscreened, so a measured plasma edge lies lower by about √ε∞. It has no enhancement by phonons. None of these functionals has the carriers' dynamical screening, which narrows a real doped crystal's gap, and only the hybrid has part of their exchange. The absorption edge is the lowest vertical transition that the carriers don't block, whether or not it's allowed, with no excitons or band tails. The band that holds no carriers is taken to shift as its edge does. The array folds host states near the valence edge onto each other, and the dopant's self-consistent potential mixes them. The scattering potential is the root-mean-square matrix element between those that first become nearly level, about 0.23 eV from the edge and 0.73 Å⁻¹ apart, times the cell's volume. Where a second band is nearly level at the same wavevector, the mean includes the element with it too, which may be zero by symmetry. In the Born approximation the rate of scattering between them goes as its square. It isn't a mobility, and says nothing of scattering between other states. It's left out where the dopant mixes them strongly with further levels.", "known_error": "The masses missed our check against measured plasma energies: for 10 pairs of host and dopant, HSE06's median error was 32%, and the meta-GGAs' 19 to 34%. In HSE06, Mo in In₂O₃ got no mass, and counts as a miss. P in Ge was within 1%, Sn in In₂O₃ about 10% too light, C in GaAs 45% too heavy, and Nb in SrTiO₃ 65% too light. Two labs' masses for Al in ZnO themselves differ by a factor of 1.8. The rise of the absorption edge, or of the Fermi level over the valence edge, missed our check: for 10 donors in oxides and GaN, HSE06's was always above the measured one, by a median of 0.24 eV, or 82%, and the meta-GGAs' by 0.23 to 0.29 eV. It had the right order in 39 of the 41 pairs of one lab's samples that differ by over 0.05 eV. The gap's narrowing by carriers missed our check: for Si in β-Ga₂O₃ and Zn in GaAs, HSE06 gave only about 12% of that inferred from measurements, and the meta-GGAs about 5%. In our tests on F in ZnO and Al in Si, a cutoff of 620 eV with finer grids moved the meta-GGAs' change of gap, Fermi level and mass by at most 1%. For Al in 54 atoms of Si, a finer k-mesh moved HSE06's by 3%, 1% and under 1%. The array's shape matters. For 147 dopants in two shapes of cell, scaled to one concentration, r²SCAN's change of gap differed by a median of 0.012 eV (28% of it), and for one in ten by over 0.04 eV, or more than its own size. Between two shapes of cell, for 120 donors and acceptors in r²SCAN, the dopant's effect on the Fermi level differed by a median of 0.006 eV (2% of its depth), and for one in ten by over 0.04 eV (9%). Its effect on the mass differed by under 4% of the mass for nine in ten. ", "HSE06, a screened hybrid": {"k_mesh": "2×2×2, shifted off Γ", "spin": "It was run without spin.", "outcome": "Each dopant gives 1 free hole to the host's valence band, or 1.1×10²¹ cm⁻³.", "undoped_gap_eV": 2.283, "gap_change_eV": 0.028, "conduction_edge": {"shift_eV": 0.139, "weight_kept_percent": 89, "on_the_dopant_percent": 0.1}, "valence_edge": {"shift_eV": 0.11, "weight_kept_percent": 94, "on_the_dopant_percent": 0.1}, "next_valleys": [{"band": "conduction", "at": "L", "from_the_edge_when_undoped_eV": 0.398, "change_eV": -0.015}], "free_holes": {"with_the_dopant": {"fermi_level_below_the_valence_edge_eV": 0.222, "fermi_level_below_the_conduction_edge_eV": 2.534, "absorption_edge's_rise_eV": 0.44, "optical_mass_in_electron_masses": 0.605, "unscreened_plasma_energy_eV": 1.59}, "undoped_in_a_uniform_background": {"gap_change_eV": -0.01, "fermi_level_below_the_valence_edge_eV": 0.26, "absorption_edge's_rise_eV": 0.44, "optical_mass_in_electron_masses": 0.527, "unscreened_plasma_energy_eV": 1.71}, "undoped_with_rigid_bands": {"fermi_level_below_the_valence_edge_eV": 0.255, "absorption_edge's_rise_eV": 0.445, "optical_mass_in_electron_masses": 0.527, "unscreened_plasma_energy_eV": 1.71, "states_at_the_fermi_level_per_eV_cm3": 6.8e+21}}, "band_at_the_fermi_surface": {"slope_over_the_undoped_band's": 0.87, "at_each_pair_of_k_points": [0.88, 0.87, 0.87, 0.87], "with_only_the_seven_nearest_put_down_to_the_array": 0.86, "with_the_array's_own_slowing": 0.82, "weight_kept_percent": 81, "on_the_dopant_percent": 0.3, "on_the_replaced_atom_when_undoped_percent": 0.9}, "scattering_potential_for_holes_eV_ang3": 65.0}, "r²SCAN, a meta-GGA": {"k_mesh": "6×6×6, shifted off Γ", "spin": "It was started with a moment, and lost it.", "outcome": "Each dopant gives 1 free hole to the host's valence band, or 1.1×10²¹ cm⁻³.", "undoped_gap_eV": 1.86, "gap_change_eV": 0.044, "conduction_edge": {"shift_eV": 0.15, "weight_kept_percent": 88, "on_the_dopant_percent": 0.1}, "valence_edge": {"shift_eV": 0.106, "weight_kept_percent": 94, "on_the_dopant_percent": 0.1}, "next_valleys": [{"band": "conduction", "at": "L", "from_the_edge_when_undoped_eV": 0.355, "change_eV": -0.018}], "free_holes": {"with_the_dopant": {"fermi_level_below_the_valence_edge_eV": 0.213, "fermi_level_below_the_conduction_edge_eV": 2.117, "absorption_edge's_rise_eV": 0.443, "optical_mass_in_electron_masses": 0.63, "unscreened_plasma_energy_eV": 1.56}, "undoped_in_a_uniform_background": {"gap_change_eV": 0.02, "fermi_level_below_the_valence_edge_eV": 0.25, "absorption_edge's_rise_eV": 0.457, "optical_mass_in_electron_masses": 0.541, "unscreened_plasma_energy_eV": 1.68}, "undoped_with_rigid_bands": {"fermi_level_below_the_valence_edge_eV": 0.252, "absorption_edge's_rise_eV": 0.438, "optical_mass_in_electron_masses": 0.536, "unscreened_plasma_energy_eV": 1.69, "states_at_the_fermi_level_per_eV_cm3": 7e+21}, "rigid_bands'_change_with_spin_orbit_coupling": {"fermi_level's_depth_eV": 0.173, "optical_mass_percent": 22}}, "band_at_the_fermi_surface": {"slope_over_the_undoped_band's": 0.85, "at_each_pair_of_k_points": [0.85, 0.85, 0.85, 0.85], "with_only_the_seven_nearest_put_down_to_the_array": 0.84, "with_the_array's_own_slowing": 0.8, "weight_kept_percent": 79, "on_the_dopant_percent": 0.3, "on_the_replaced_atom_when_undoped_percent": 1.1}, "scattering_potential_for_holes_eV_ang3": 65.0}, "TASK, a meta-GGA made for band gaps": {"k_mesh": "6×6×6, shifted off Γ", "spin": "It was started with a moment, and lost it.", "outcome": "Each dopant gives 1 free hole to the host's valence band, or 1.1×10²¹ cm⁻³.", "undoped_gap_eV": 2.618, "gap_change_eV": 0.041, "conduction_edge": {"shift_eV": 0.155, "weight_kept_percent": 86, "on_the_dopant_percent": 0.0}, "valence_edge": {"shift_eV": 0.114, "weight_kept_percent": 94, "on_the_dopant_percent": 0.1}, "next_valleys": [{"band": "conduction", "at": "L", "from_the_edge_when_undoped_eV": 0.263, "change_eV": -0.014}], "free_holes": {"with_the_dopant": {"fermi_level_below_the_valence_edge_eV": 0.217, "fermi_level_below_the_conduction_edge_eV": 2.877, "absorption_edge's_rise_eV": 0.43, "optical_mass_in_electron_masses": 0.633, "unscreened_plasma_energy_eV": 1.56}, "undoped_in_a_uniform_background": {"gap_change_eV": 0.024, "fermi_level_below_the_valence_edge_eV": 0.257, "absorption_edge's_rise_eV": 0.453, "optical_mass_in_electron_masses": 0.536, "unscreened_plasma_energy_eV": 1.69}, "undoped_with_rigid_bands": {"fermi_level_below_the_valence_edge_eV": 0.258, "absorption_edge's_rise_eV": 0.43, "optical_mass_in_electron_masses": 0.532, "unscreened_plasma_energy_eV": 1.7, "states_at_the_fermi_level_per_eV_cm3": 6.8e+21}}, "band_at_the_fermi_surface": {"slope_over_the_undoped_band's": 0.84, "at_each_pair_of_k_points": [0.84, 0.84, 0.84, 0.84], "with_only_the_seven_nearest_put_down_to_the_array": 0.83, "with_the_array's_own_slowing": 0.79, "weight_kept_percent": 80, "on_the_dopant_percent": 0.2, "on_the_replaced_atom_when_undoped_percent": 1.1}, "scattering_potential_for_holes_eV_ang3": 64.0}, "LAK, a meta-GGA made for gaps and bonding": {"k_mesh": "6×6×6, shifted off Γ", "spin": "It was started with a moment, and lost it.", "outcome": "Each dopant gives 1 free hole to the host's valence band, or 1.1×10²¹ cm⁻³.", "undoped_gap_eV": 2.134, "gap_change_eV": 0.02, "conduction_edge": {"shift_eV": 0.133, "weight_kept_percent": 87, "on_the_dopant_percent": 0.1}, "valence_edge": {"shift_eV": 0.113, "weight_kept_percent": 94, "on_the_dopant_percent": 0.2}, "next_valleys": [{"band": "conduction", "at": "L", "from_the_edge_when_undoped_eV": 0.256, "change_eV": -0.005}], "free_holes": {"with_the_dopant": {"fermi_level_below_the_valence_edge_eV": 0.215, "fermi_level_below_the_conduction_edge_eV": 2.369, "absorption_edge's_rise_eV": 0.419, "optical_mass_in_electron_masses": 0.631, "unscreened_plasma_energy_eV": 1.56}, "undoped_in_a_uniform_background": {"gap_change_eV": 0.005, "fermi_level_below_the_valence_edge_eV": 0.251, "absorption_edge's_rise_eV": 0.44, "optical_mass_in_electron_masses": 0.546, "unscreened_plasma_energy_eV": 1.68}, "undoped_with_rigid_bands": {"fermi_level_below_the_valence_edge_eV": 0.252, "absorption_edge's_rise_eV": 0.437, "optical_mass_in_electron_masses": 0.542, "unscreened_plasma_energy_eV": 1.68, "states_at_the_fermi_level_per_eV_cm3": 7e+21}}, "band_at_the_fermi_surface": {"slope_over_the_undoped_band's": 0.86, "at_each_pair_of_k_points": [0.86, 0.86, 0.86, 0.86], "with_only_the_seven_nearest_put_down_to_the_array": 0.85, "with_the_array's_own_slowing": 0.81, "weight_kept_percent": 80, "on_the_dopant_percent": 0.3, "on_the_replaced_atom_when_undoped_percent": 1.2}, "scattering_potential_for_holes_eV_ang3": 64.0}, "agreement": "The methods agree on the number of free carriers. At the undoped lattice the gap widens in HSE06, r²SCAN, TASK and LAK. Against the rigid bands', the optical mass rises in HSE06, r²SCAN, TASK and LAK."}, "run_times": ["PBEsol relaxation of a doped cell in VASP, 6 runs (64 atoms): 331 to 1,094 s each on 16 vCPUs (AMD EPYC, Intel Xeon).", "r²SCAN relaxation of a doped cell in VASP, 4 runs (64 atoms): 1,311 to 9,701 s each on 32 vCPUs (AMD EPYC, Intel Xeon).", "r²SCAN relaxation of a doped cell in VASP, 2 runs (32 atoms): 360 to 711 s each on 16 vCPUs (AMD EPYC).", "r²SCAN bands of the doped cell in VASP, 2 runs (32 atoms): 460 to 926 s each on 32 vCPUs (AMD EPYC).", "r²SCAN stress of the doped cell in VASP (32 atoms): 953 s on 32 vCPUs (AMD EPYC).", "r²SCAN stress of the undoped cell in VASP (32 atoms): 953 s on 16 vCPUs (AMD EPYC).", "r²SCAN bands of the undoped cell in VASP (32 atoms): 492 s on 32 vCPUs (AMD EPYC).", "r²SCAN bands of the undoped cell with carriers in a uniform background in VASP (32 atoms): 574 s on 32 vCPUs (AMD EPYC).", "TASK bands of the doped cell in VASP (32 atoms): 1,245 s on 32 vCPUs (AMD EPYC).", "TASK bands of the undoped cell in VASP (32 atoms): 635 s on 32 vCPUs (AMD EPYC).", "TASK bands of the undoped cell with carriers in a uniform background in VASP (32 atoms): 654 s on 32 vCPUs (AMD EPYC).", "LAK bands of the doped cell in VASP (32 atoms): 782 s on 32 vCPUs (AMD EPYC).", "LAK bands of the undoped cell in VASP (32 atoms): 545 s on 32 vCPUs (AMD EPYC).", "LAK bands of the undoped cell with carriers in a uniform background in VASP (32 atoms): 516 s on 32 vCPUs (Intel Xeon).", "HSE06 bands of the doped cell in VASP (32 atoms): 1,734 s on 32 vCPUs (AMD EPYC).", "HSE06 bands of the undoped cell in VASP (32 atoms): 2,771 s on 32 vCPUs (Intel Xeon).", "HSE06 bands of the undoped cell with carriers in a uniform background in VASP (32 atoms): 2,860 s on 32 vCPUs (AMD EPYC)."]}